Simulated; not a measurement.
{"material": "Pbcn W₂C(101) on P6/mmm YSi₂(11-20)", "family": "joints between two conductors", "design": {"substrate": "YSi2 P6/mmm", "film": "W2C", "fit": 1}, "method": "One abrupt interface between two stoichiometric slabs in vacuum, at 0 K, with the film strained to the substrate. Indices are on the axes of each space group's standard setting. Each crystal was relaxed beforehand in r²SCAN+rVV10 in VASP. The learned potential PET-MAD ranked its faces and endings, and with D3 chose the arrangement, and but for magnetic metals and some other magnets set the film's thinning and inner displacements and each slab's far face, which DFT holds as they are. r²SCAN+rVV10 in our DFT code (PAW, 480 eV, dipole correction) relaxed up to 6 Å on each side of the interface, and the same atoms of each slab alone, for up to three pairs of endings. The values are those of the pair with the highest work of separation less the cost of its two cuts, which is the potential's less what the bare slabs gain in DFT.", "check_against_measurements": {"summary": "The works were compared with published values for 30 pairs. The 6 pairs of solid elements, whose values rest on estimated surface energies, were 0.27 J/m² off (root mean square), but the 24 of a metal on a carbide, nitride or boride, mostly measured as liquid drops and then raised by 28% (the median by which the solid metals' calculated surface energies exceed their liquids' measured surface tensions), were 1.3 J/m² too high on average, and their differences hardly beat predicting none (1.15 against 1.26 J/m²). The work functions of 41 faces, nearly all of elements, were 0.31 eV off, and 0.11 eV too low on average. Works between other compounds, and the distance, are unchecked. About a fifth of the library was added after this comparison: most of its magnets, ordered alloys and semimetals, every crystal of over 24 atoms, and those with Pr, Nd or a noble gas.", "properties": {"work of separation": {"bar": "missed, with an error in a change of 1.18 J/m², against a bar of 0.45 and 1.44 for predicting no change", "least_change_taken_as_resolved": "1.45 J/m²"}, "contact potential": {"bar": "missed, with an error in a change of 0.41 eV, against a bar of 0.30 and 0.82 for predicting no change", "least_change_taken_as_resolved": "0.45 eV"}}}, "warnings": ["Nothing tests how far the two crystals would react in time, or whether this interface could be grown. Other faces, endings or oxygen contents can give very different values."], "substrate": {"formula": "YSi2", "space_group": "P6/mmm", "lattice_lengths_A": [4.067, 4.067, 3.975], "face": "(11-20)", "cells_in_the_ending": 1, "outer_planes_before_relaxing": "YSi₂, YSi₂ at 2.0 Å", "on_the_relaxed_bare_face": "each element's outermost atom lies at a depth of 0.0 Å for Si and 0.2 Å for Y", "bare_work_function_eV": 3.76}, "film": {"formula": "W2C", "space_group": "Pbcn", "lattice_lengths_A": [4.705, 6.063, 5.194], "face": "(101)", "cells_in_the_ending": 1, "outer_planes_before_relaxing": "W, W₂ at 1.2 Å, WC₂ at 1.5 Å, W at 1.7 Å (the cut goes through a plane of W₂, and leaves it partly filled, with W)", "on_the_relaxed_bare_face": "each element's outermost atom lies at a depth of 0.0 Å for W and 0.7 Å for C", "note": "The lattice lengths are the unstrained crystal's, and the bare levels the strained film's.", "bare_work_function_eV": 4.28}, "fit": "2 cells of W₂C(101) on 3 of YSi₂(11-20), with [10-1] along [1-100], in 84.0 Å² and 138 atoms; the film is strained by +0.5% and −1.7% in the plane and +0.8% along its normal", "values": {"work_of_separation_J_per_m2": 3.55, "shortest_distance_across_A": 2.49, "contact_potential_eV": 0.52}, "standard_errors": {}, "definitions": {"work_of_separation_J_per_m2": "The energy to part the interface into two relaxed slabs, with the film still strained.", "shortest_distance_across_A": "The shortest distance between an atom of the substrate and one of the film.", "contact_potential_eV": "The film's work function less the substrate's, on the bare faces that join."}, "search": ["the learned potential PET-MAD, with D3's dispersion, relaxed 30 placings of 3 pairs of endings, and has a work of separation of 3.83 J/m² for this one", "YSi₂ ends, before relaxing and in one cell of its face, in YSi₂, YSi₂ at 2.0 Å", "W₂C ends, before relaxing and in one cell of its face, in W, W₂ at 1.2 Å, WC₂ at 1.5 Å, W at 1.7 Å (the cut goes through a plane of W₂, and leaves it partly filled, with W)"], "other_endings": ["in the same DFT with W₂C ending in W₂, WC₂ at 0.4 Å, W at 0.6 Å, W₂ at 1.8 Å, which ranks 0.29 J/m² behind: contact potential +0.80 eV and work of separation 3.19 J/m², with a bare work function of 4.56 eV for W₂C and W–Si nearest across (its joined cell's furthest atom, of Si, moved 1.94 Å; less sure, for a rearranged joined cell)", "in the same DFT with W₂C ending in WC₂, W₂ at 0.5 Å, W₂ at 1.7 Å, WC₂ at 2.1 Å (the cut goes through a plane of W₂C₂, and leaves it partly filled, with WC₂), which ranks 0.73 J/m² behind: contact potential +0.80 eV and work of separation 2.82 J/m², with a bare work function of 4.56 eV for W₂C and C–Si nearest across (its joined cell's furthest atom, of Si, moved 2.31 Å; less sure, for a rearranged joined cell)"], "bonding": "shortest distance across 2.49 Å (W–Si, the film's atom first); contacts within 1.17 times their covalent radii and 0.7 Å of both atoms' shortest: W–Si 19.0 per nm² at 2.49–2.74 Å, C–Y 2.4 per nm² at 2.52–2.56 Å, W–Y 4.8 per nm² at 3.06–3.20 Å", "structure": {"cell_A": [[0.0, 7.044, 0.0], [-11.926, 0.0, 0.0], [0.0, 0.0, 38.4]], "symbols": "Y Si Si Y Si Si Y Si Si Y Si Si Y Si Si Y Si Si Y Si Si Y Si Si Y Si Si Y Si Si Y Si Si Y Si Si Y Si Si Y Si Si Y Si Si Y Si Si Y Si Si Y Si Si W C C W W W W C C W W W W C C W W W W C C W W W W C C W W W W C C W W W W C C W W W W C C W W W W C C W W W W C C W W W W C C W W W W C C W W W W C C W W W W C C W W W", "substrate_atoms": 54, "positions_from_the_learned_potential_A": [[-7.96, 3.53, 7.8], [-5.96, 1.23, 7.53], [-5.97, 5.83, 7.54], [-7.95, 0.01, 9.59], [-5.97, 4.73, 9.62], [-5.97, 2.32, 9.62], [-7.95, 3.53, 11.65], [-5.96, 1.17, 11.64], [-5.96, 5.88, 11.64], [-7.98, 0.01, 13.7], [-5.99, 4.67, 13.61], [-5.98, 2.34, 13.63], [-7.93, 3.49, 15.67], [-5.91, 1.17, 15.63], [-5.94, 5.86, 15.58], [-7.75, 0.08, 17.58], [-5.78, 4.66, 17.57], [-5.64, 2.27, 17.73], [-3.98, 3.53, 7.8], [-1.99, 1.23, 7.53], [-1.99, 5.83, 7.54], [-3.98, 0.01, 9.59], [-1.99, 4.73, 9.62], [-1.99, 2.32, 9.62], [-3.98, 3.53, 11.65], [-1.99, 1.17, 11.64], [-1.98, 5.88, 11.64], [-3.98, 0.01, 13.61], [-1.98, 4.66, 13.6], [-1.98, 2.33, 13.64], [-3.99, 3.47, 15.51], [-2.04, 1.2, 15.67], [-2.01, 5.89, 15.56], [-3.97, 6.96, 17.58], [-2.19, 4.64, 17.51], [-2.34, 2.27, 17.82], [-0.0, 3.53, 7.8], [-9.94, 1.23, 7.53], [-9.94, 5.83, 7.54], [-0.0, 0.01, 9.59], [-9.94, 4.73, 9.62], [-9.94, 2.32, 9.62], [-0.0, 3.53, 11.65], [-9.94, 1.17, 11.64], [-9.94, 5.88, 11.64], [-11.88, 0.02, 13.7], [-9.93, 4.71, 13.71], [-9.92, 2.33, 13.71], [-0.01, 3.51, 15.62], [-9.93, 1.25, 15.91], [-9.91, 5.85, 15.82], [-0.16, 0.07, 17.61], [-9.91, 4.63, 18.08], [-9.88, 2.14, 18.4], [-5.45, 3.92, 30.65], [-6.79, 2.42, 30.87], [-5.33, 5.97, 30.71], [-5.41, 0.92, 30.32], [-8.22, 1.18, 30.15], [-6.96, 5.95, 29.23], [-9.91, 5.86, 29.09], [-8.4, 4.47, 29.04], [-9.91, 0.94, 28.9], [-9.9, 3.07, 28.72], [-6.94, 3.05, 28.7], [-8.41, 0.78, 27.46], [-5.44, 0.78, 27.41], [-6.93, 6.36, 27.18], [-5.41, 2.86, 27.19], [-5.41, 4.94, 26.91], [-8.39, 4.9, 26.84], [-6.92, 2.73, 25.71], [-9.9, 2.7, 25.68], [-8.4, 1.26, 25.41], [-9.93, 4.79, 25.41], [-9.9, 6.87, 25.15], [-6.92, 6.84, 25.11], [-8.34, 4.69, 24.05], [-5.38, 4.63, 23.87], [-6.89, 3.19, 23.67], [-5.38, 6.73, 23.63], [-5.37, 1.77, 23.3], [-8.35, 1.71, 23.35], [-6.91, 6.62, 22.2], [-9.91, 6.56, 22.27], [-8.38, 5.14, 22.02], [-9.91, 1.59, 21.99], [-9.9, 3.69, 21.89], [-6.94, 3.64, 21.6], [-8.43, 1.4, 20.49], [-5.56, 1.46, 20.26], [-7.03, 7.01, 20.0], [-5.53, 3.49, 19.95], [-5.54, 5.54, 19.93], [-8.52, 5.56, 20.04], [-7.59, 3.42, 18.89], [-11.41, 3.92, 30.65], [-0.82, 2.42, 30.87], [-11.29, 5.97, 30.71], [-11.37, 0.92, 30.32], [-2.25, 1.18, 30.15], [-1.0, 5.95, 29.23], [-3.94, 5.86, 29.09], [-2.44, 4.47, 29.04], [-3.95, 0.94, 28.9], [-3.94, 3.07, 28.72], [-0.97, 3.05, 28.7], [-2.45, 0.78, 27.46], [-11.4, 0.78, 27.41], [-0.97, 6.36, 27.18], [-11.37, 2.86, 27.19], [-11.37, 4.94, 26.91], [-2.43, 4.9, 26.84], [-0.96, 2.73, 25.71], [-3.94, 2.7, 25.68], [-2.43, 1.26, 25.41], [-3.97, 4.79, 25.41], [-3.94, 6.87, 25.15], [-0.96, 6.84, 25.11], [-2.47, 4.65, 23.92], [-11.42, 4.59, 23.96], [-1.03, 3.17, 23.65], [-11.42, 6.69, 23.68], [-11.42, 1.75, 23.44], [-2.49, 1.7, 23.27], [-1.0, 6.63, 22.2], [-3.98, 6.56, 22.0], [-2.47, 5.12, 21.87], [-3.95, 1.59, 21.66], [-4.04, 3.7, 21.53], [-1.03, 3.59, 21.56], [-2.3, 1.46, 20.3], [-11.37, 1.44, 20.5], [-0.86, 7.01, 20.0], [-11.18, 3.51, 20.39], [-11.25, 5.55, 20.15], [-2.23, 5.5, 19.83], [-0.34, 3.46, 18.72]], "relaxed_positions_A": [[-7.96, 3.53, 7.8], [-5.96, 1.23, 7.53], [-5.97, 5.83, 7.54], [-7.95, 0.01, 9.59], [-5.97, 4.73, 9.62], [-5.97, 2.32, 9.62], [-7.95, 3.53, 11.65], [-5.96, 1.17, 11.64], [-5.96, 5.88, 11.64], [-7.98, 0.01, 13.64], [-5.99, 4.65, 13.61], [-5.98, 2.33, 13.63], [-7.93, 3.51, 15.59], [-5.9, 1.17, 15.64], [-5.94, 5.86, 15.59], [-7.75, 0.07, 17.55], [-5.79, 4.65, 17.59], [-5.67, 2.28, 17.73], [-3.98, 3.53, 7.8], [-1.99, 1.23, 7.53], [-1.99, 5.83, 7.54], [-3.98, 0.01, 9.59], [-1.99, 4.73, 9.62], [-1.99, 2.32, 9.62], [-3.98, 3.53, 11.65], [-1.99, 1.17, 11.64], [-1.98, 5.88, 11.64], [-3.97, -0.01, 13.57], [-1.97, 4.65, 13.6], [-1.99, 2.32, 13.63], [-3.99, 3.48, 15.51], [-2.04, 1.18, 15.68], [-2.01, 5.89, 15.56], [-3.97, 6.97, 17.56], [-2.18, 4.63, 17.52], [-2.32, 2.25, 17.81], [-0.0, 3.53, 7.8], [-9.94, 1.23, 7.53], [-9.94, 5.83, 7.54], [-0.0, 0.01, 9.59], [-9.94, 4.73, 9.62], [-9.94, 2.32, 9.62], [-0.0, 3.53, 11.65], [-9.94, 1.17, 11.64], [-9.94, 5.88, 11.64], [-11.89, 0.02, 13.64], [-9.93, 4.69, 13.7], [-9.93, 2.3, 13.7], [-0.03, 3.52, 15.56], [-9.93, 1.29, 15.9], [-9.92, 5.88, 15.82], [-0.13, 0.05, 17.57], [-9.92, 4.6, 18.04], [-9.89, 2.09, 18.47], [-5.45, 3.95, 30.66], [-6.78, 2.45, 30.88], [-5.33, 6.0, 30.72], [-5.4, 0.95, 30.33], [-8.21, 1.21, 30.16], [-6.96, 5.99, 29.25], [-9.9, 5.9, 29.11], [-8.4, 4.51, 29.05], [-9.91, 0.97, 28.91], [-9.9, 3.11, 28.73], [-6.93, 3.08, 28.71], [-8.41, 0.82, 27.48], [-5.43, 0.81, 27.42], [-6.93, 6.4, 27.19], [-5.41, 2.89, 27.2], [-5.4, 4.98, 26.93], [-8.39, 4.93, 26.86], [-6.92, 2.77, 25.73], [-9.9, 2.73, 25.69], [-8.39, 1.3, 25.42], [-9.93, 4.82, 25.42], [-9.9, 6.91, 25.16], [-6.92, 6.88, 25.13], [-8.34, 4.7, 24.06], [-5.38, 4.64, 23.91], [-6.89, 3.2, 23.67], [-5.37, 6.74, 23.64], [-5.36, 1.8, 23.32], [-8.33, 1.71, 23.37], [-6.9, 6.62, 22.19], [-9.93, 6.58, 22.27], [-8.37, 5.16, 22.04], [-9.9, 1.6, 22.01], [-9.91, 3.69, 21.89], [-6.96, 3.63, 21.61], [-8.42, 1.42, 20.53], [-5.53, 1.47, 20.28], [-7.03, 7.0, 20.01], [-5.53, 3.5, 19.99], [-5.52, 5.54, 19.97], [-8.54, 5.56, 20.06], [-7.62, 3.43, 18.89], [-11.41, 3.95, 30.66], [-0.82, 2.45, 30.88], [-11.29, 6.0, 30.72], [-11.37, 0.95, 30.33], [-2.25, 1.21, 30.16], [-1.0, 5.99, 29.25], [-3.94, 5.9, 29.11], [-2.44, 4.51, 29.05], [-3.94, 0.97, 28.91], [-3.93, 3.11, 28.73], [-0.97, 3.08, 28.71], [-2.45, 0.82, 27.48], [-11.4, 0.81, 27.42], [-0.97, 6.4, 27.19], [-11.37, 2.89, 27.2], [-11.37, 4.98, 26.93], [-2.42, 4.93, 26.86], [-0.95, 2.77, 25.73], [-3.93, 2.73, 25.69], [-2.43, 1.3, 25.42], [-3.96, 4.82, 25.42], [-3.93, 6.91, 25.16], [-0.95, 6.88, 25.13], [-2.45, 4.67, 23.94], [-11.42, 4.6, 23.98], [-1.01, 3.19, 23.65], [-11.41, 6.7, 23.67], [-11.42, 1.76, 23.44], [-2.49, 1.74, 23.3], [-1.01, 6.64, 22.18], [-3.98, 6.57, 22.06], [-2.46, 5.13, 21.88], [-3.95, 1.6, 21.68], [-4.04, 3.71, 21.57], [-1.03, 3.6, 21.57], [-2.32, 1.44, 20.33], [-11.39, 1.44, 20.56], [-0.85, 7.0, 19.98], [-11.21, 3.51, 20.4], [-11.26, 5.56, 20.15], [-2.23, 5.52, 19.86], [-0.34, 3.45, 18.71]], "largest_force_eV_per_A": 0.052}, "run_times": ["structure search with the learned potential PET-MAD and D3 (138 atoms): 228 s on 16 vCPUs (Intel Xeon).", "r²SCAN+rVV10 relaxation of a slab in our DFT code, 7 runs (54 to 138 atoms): 30 to 470 s each on 16 vCPUs (AMD EPYC, Intel Xeon).", "r²SCAN+rVV10 single point of a slab in our DFT code, 3 runs (138 atoms): 145 to 438 s each on 60 vCPUs (AMD EPYC, Intel Xeon).", "r²SCAN+rVV10 single point of a slab in our DFT code, 4 runs (54 to 84 atoms): 68 to 113 s each on 16 vCPUs (AMD EPYC, Intel Xeon)."]}